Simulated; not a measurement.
{"formula": "PbZrV2O8", "space_group": "P-3m1", "property": "relaxed structure and formation energy", "method": {"name": "r²SCAN", "program": "dft", "known_error": "On oxides and halides in our tests, it missed measured formation enthalpies by 0.07 eV per atom and volumes by 1% on average. Its competing phases and elements may have used any of our builds. Put on one zero, their energies agreed within 0.13 meV per atom in nine of ten, but about one magnetic run in fifty ended in another state."}, "notes": ["A learned potential took the relaxation's first steps, and DFT finished it. No distortion of lower symmetry was looked for, except any that an order of spins or orbitals brings, so the crystal may be unstable against one.", "The values with spin–orbit coupling rest on a further run, with no atom moved. All the others leave it out. In our tests on four compounds of Pb, formation energies lay 0.12 eV per atom below measured enthalpies on average without the coupling, and 0.03 below with it.", "The hull is built from a list of measured and predicted phases of these elements, in the same method. Most of those were relaxed by a learned potential and then loosely by DFT, which in a few left the potential's cell as it was.", "In our tests the cohesive energies of 22 transition metals missed by 0.4 eV per atom on average, and a compound carries its elements' errors in proportion.", "Without spin–orbit coupling, which lowers free atoms of Tl, Pb, Bi and Po, the cohesive energy is too high.", "A label such as O1 counts that element's sites, in the structure's order.", "The formation energy is relative to fcc Pb, ω-Zr (lower in r²SCAN than its usual form), bcc V and O₂ molecules.", "Our list of phases has no other structure of this formula, so none was compared.", "In our tests on thirteen oxides of pentavalent V, the gap in r²SCAN was from 13% narrower than the measured one to 30% wider, and more often wider."], "values": {"formation_energy_eV_per_atom": -2.646, "energy_above_hull_meV_per_atom": 32, "cohesive_energy_eV_per_atom": 6.03, "band_gap_eV": 3.45, "gap_is_direct": true, "least_direct_gap_eV": 3.45, "density_g_per_cm3": 4.62, "volume_Å3_per_atom": 15.81, "magnetic_order": "none", "formation_energy_with_spin_orbit_eV_per_atom": -2.615, "band_gap_with_spin_orbit_eV": 3.41, "least_direct_gap_with_spin_orbit_eV": 3.41, "dimensions_of_bonding": 3, "is_polar": false, "nearest_neighbours_Å": {"V–O": 1.63, "Zr–O": 2.08, "Pb–O": 2.66}, "neighbours": {"Pb": "6 O at 2.66 Å", "Zr": "6 O at 2.08 Å [ZrO₆ octahedron, angles 84 to 96°]", "V": "4 O (1 at 1.63 and 3 at 1.74 Å) [VO₄ tetrahedron]", "O1": "1 V at 1.63 Å", "O2": "1 V at 1.74 Å, 1 Zr at 2.08 Å (V–O–Zr 159°) and 1 Pb at 2.66 Å"}, "shortest_distances_of_other_pairs_Å": {"Pb–Zr": 3.45, "Pb–V": 3.62, "Zr–V": 3.75}, "lowest_mixture_of_other_formulas": [{"formula": "Pb2V2O7", "space_group": "P2_1/c", "share_of_atoms": 0.458, "formation_energy_eV_per_atom": -2.194, "structure_is_from": "the Materials Project"}, {"formula": "ZrV2O7", "space_group": "Pa-3", "share_of_atoms": 0.417, "formation_energy_eV_per_atom": -2.892, "structure_is_from": "the Materials Project"}, {"formula": "ZrO2", "space_group": "P2_1/c", "share_of_atoms": 0.125, "formation_energy_eV_per_atom": -3.742, "structure_is_from": "the Materials Project"}], "energy_above_that_mixture_meV_per_atom": 32}, "structure": {"cell": {"a": 5.638, "c": 6.892}, "sites": [["Pb", "1a", 0, 0, 0], ["Zr", "1b", 0, 0, 0.5], ["V", "2d", "1/3", "2/3", 0.2288], ["O", "2d", "1/3", "2/3", 0.9924], ["O", "6i", 0.1644, 0.8356, 0.3078]], "relaxed_in": "r²SCAN", "before_relaxation": {"source": "a calculated one from the Alexandria database", "space_group": "P-3m1", "cell": {"a": 5.738, "c": 6.967}, "sites": [["Pb", "1a", 0, 0, 0], ["Zr", "1b", 0, 0, 0.5], ["V", "2d", "1/3", "2/3", 0.2296], ["O", "2d", "1/3", "2/3", 0.9914], ["O", "6i", 0.1637, 0.8363, 0.3083]]}}, "notes_on_the_results": {"notes": ["Through its 6 O, Pb shares faces with 2 Zr, and corners with 6 V. Through its 6 O, Zr shares faces with 2 Pb, and corners with 6 V. Through its 4 O, V shares corners with 3 Pb and 3 Zr.", "No moments survive from a start with parallel spins.", "The band gap is direct, at Γ."]}, "run_times": {"relaxation_and_ground_state": ["The learned potential PET-OMat, first guess at the structure, which DFT may not use (12 atoms): 5 s on 4 vCPUs (AMD EPYC).", "r²SCAN single point, 3 runs (12 atoms): from 10 s (36 k-points) to 20 s (288 k-points) on 4 vCPUs (Intel Xeon), summing to 41 s.", "r²SCAN relaxation (12 atoms, 4×4×4 k-mesh, 6 steps): 13 s on 4 vCPUs (Intel Xeon).", "r²SCAN single point with band energies, 2 runs (12 atoms, 4×4×4 k-mesh): 8 s (bands at 12 k-points) and 13 s (bands at 38 k-points) on 4 vCPUs (Intel Xeon).", "r²SCAN+SOC single point with band energies (12 atoms, 36 k-points, bands at 8 k-points): 24 s on 4 vCPUs (Intel Xeon).", "Together these used 6.9 vCPU-minutes."]}}